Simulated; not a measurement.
{"formula": "Sr3ZnNiO6", "space_group": "R-3c", "property": "Bader charges", "method": {"name": "r²SCAN+U (U = 2.4 eV on Ni), with Bader's analysis of the density", "program": "our DFT code", "known_error": "In our tests on over 100 crystals, our DFT code's and VASP's mean charges of an element differed by 0.01 e in the median, and by about 0.3 e at most, in perchlorates, where our DFT code's match a calculation with all the electrons."}, "notes": ["A Bader charge is not an oxidation state: in a salt it's usually smaller, and in an alloy it also counts how the atoms share the space.", "Our own script averages the atoms' charges, and gives any maximum of the density on a bond between two like atoms of a non-metal or metalloid to those atoms.", "The remaining notes are on the crystal's structure and ground state.", "In a compound of low-spin Fe, Co or Ni without moments, the gap in r²SCAN+U can be too wide as well as too narrow."], "values": {"mean_charges_e": {"Sr": 1.59, "Zn": 1.27, "Ni": 1.48, "O": -1.25}, "mean_basin_volumes_Å3": {"Sr": 15.6, "Zn": 10.3, "Ni": 6.7, "O": 12.8}}, "structure": {"cell": {"a": 9.498, "c": 10.833}, "sites": [["Sr", "18e", 0.3652, 0, 0.25], ["Zn", "6a", 0, 0, 0.25], ["Ni", "6b", 0, 0, 0], ["O", "36f", 0.0196, 0.1675, 0.3926]], "relaxed_in": "r²SCAN+U (U = 2.4 eV on Ni)", "starting_structure": "a guess, made by putting other elements into another crystal's structure, and relaxing or resizing it with learned potentials"}, "ground_state": {"method": "r²SCAN+U", "program": "our DFT code", "energy_above_hull_meV_per_atom": 0, "magnetic_order": "none"}, "run_times": {"this_property": ["Our DFT code, r²SCAN+U single point with Bader charges (22 atoms, 128 k-points): 31 s on 4 vCPUs (AMD EPYC)."]}}